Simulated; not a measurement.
{"formula": "CsSbO2", "space_group": "C2/c", "property": "Bader charges", "method": {"name": "r²SCAN, with Bader's analysis of the density", "program": "our DFT code", "known_error": "In our tests on over 100 crystals, our DFT code's and VASP's mean charges of an element differed by 0.01 e in the median, and by about 0.3 e at most, in perchlorates, where our DFT code's match a calculation with all the electrons."}, "notes": ["A Bader charge is not an oxidation state: in a salt it's usually smaller, and in an alloy it also counts how the atoms share the space.", "Our own script averages the atoms' charges, and gives any maximum of the density on a bond between two like atoms of a non-metal or metalloid to those atoms.", "The values leave out spin–orbit coupling.", "The remaining notes are on the crystal's structure and ground state.", "The gap in r²SCAN is typically 20 to 30% too narrow, by our tests."], "structure": {"cell": {"a": 8.119, "b": 10.004, "c": 5.583, "beta": 121.77}, "sites": [["Cs", "4e", 0, 0.1478, 0.25], ["Sb", "4e", 0, 0.5797, 0.25], ["O", "8f", 0.1706, 0.4577, 0.2012]], "relaxed_in": "r²SCAN", "starting_structure": "a measured one from the Crystallography Open Database"}, "values": {"mean_charges_e": {"Cs": 0.85, "Sb": 1.8, "O": -1.32}, "mean_basin_volumes_Å3": {"Cs": 36.5, "Sb": 25.6, "O": 16.9}}, "ground_state": {"method": "r²SCAN", "program": "our DFT code", "energy_above_hull_meV_per_atom": 0, "magnetic_order": "none"}, "run_times": {"this_property": ["Our DFT code, r²SCAN single point with Bader charges (8 atoms, 224 k-points): 16 s on 4 vCPUs (AMD EPYC)."]}}